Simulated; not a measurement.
{"formula": "Y2Pt4GaSn3", "space_group": "P-4m2", "property": "Mössbauer parameters", "of": {"nucleus": "119Sn"}, "method": {"name": "r²SCAN", "program": "dft", "known_error": "In our tests its isomer shifts missed 27 measured ones by 0.12 mm/s on average, and its splittings were typically a quarter off, and too large for tin(II)."}, "notes": ["The parameters are for atoms at rest. Velocities are for the γ ray of 23.87 keV. The splitting has the sign of eQVzz, for the excited level's tabulated quadrupole moment Q of −132 mb (Stone, IAEA, INDC(NDS)-0833, 2021). A site's number counts its element's sites in the structure's order.", "The isomer shift is against CaSnO₃ or SnO₂, from the density at the nucleus by a straight line that is fitted to the measured shifts of 27 sites. How well it ranks similar crystals hasn't been tested.", "Spin–orbit coupling is left out, which can move the gradients at and beside Pt and Sn. In our tests it moved some heavy elements' by next to nothing, and Bi's in Bi₂Se₃ by over half."], "structure": {"cell": {"a": 4.392, "c": 10.838}, "sites": [["Y", "2g", 0, 0.5, 0.254], ["Pt", "1a", 0, 0, 0], ["Pt", "1b", 0.5, 0.5, 0], ["Pt", "2g", 0, 0.5, 0.6289], ["Ga", "1c", 0.5, 0.5, 0.5], ["Sn", "1d", 0, 0, 0.5], ["Sn", "2g", 0, 0.5, 0.8648]], "relaxed_in": "r²SCAN", "starting_structure": "a guess, made by putting other elements into a known structure and scaling its cell"}, "values": {"sites": {"Sn1": {"isomer_shift_mm_per_s": 1.44, "quadrupole_splitting_mm_per_s": 0.38, "Vzz_1e21_V_per_m2": -4.59, "asymmetry": 0, "Vzz_axis": "along c"}, "Sn2": {"isomer_shift_mm_per_s": 1.45, "quadrupole_splitting_mm_per_s": 0.29, "Vzz_1e21_V_per_m2": -3.47, "asymmetry": 0.01, "Vzz_axis": "along c (towards a neighbouring Pt)"}}, "mean_isomer_shift_mm_per_s": 1.45}, "ground_state": {"method": "r²SCAN", "program": "dft", "energy_above_hull_meV_per_atom": 109, "magnetic_order": "none"}, "notes_on_the_results": {"notes": ["By Löwdin's projections, Sn1's valence shell holds 1.27 s and 2.85 p electrons, of which the p orbital along the axis of Vzz holds 1.04 electrons, and the two across it 0.90 each on average; Sn2's valence shell holds 1.37 s and 2.98 p electrons, of which the p orbital along the axis of Vzz holds 0.96 electrons, and the two across it 1.01 each on average. These counts move charge from anions to cations, so they compare only between sites with like neighbours, and to about 0.03 electron. In our tests an imbalance of under 0.2 electron followed the gradient poorly. In a few test crystals an s electron was worth about +3.6 mm/s of shift, and a p electron −0.4."]}, "run_times": {"this_property": ["r²SCAN single point with electric field gradients, 2 runs (10 atoms): 20 s (968 k-points) and 28 s (1,960 k-points) on 16 vCPUs (AMD EPYC).", "r²SCAN single point (10 atoms, 432 k-points): 45 s on 4 vCPUs (AMD EPYC).", "Together these used 16 vCPU-minutes."]}}